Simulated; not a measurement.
{"formula": "CdSc2Se4", "space_group": "Fd-3m", "property": "point defect", "of": {"defect": "N on Se's site"}, "method": {"name": "r²SCAN+rVV10 supercell at one k-point, searched from several starting structures in PBEsol, corrected for its size, and set against HSE06's band edges", "program": "VASP 6.6.1, with our DFT code for the band edges and the permittivity, and pydefect 0.10.1 for the correction", "known_error": "Twenty-four acceptors' levels were 0.26 eV from measured ones on average, and mostly too deep; formation energies were 0.5 eV off for Schottky and Frenkel pairs, nearly all in halides, and a like calculation of neutral oxygen vacancies was 0.8 eV off."}, "notes": ["Charges from +1 to −1 were calculated, in a supercell of 56 atoms whose images lie 11.2 Å apart. There, at one mean-value k-point, away from Γ, VASP relaxed ten defect structures with PBEsol, and then, with r²SCAN+rVV10, the best at each charge that the defect held. A relaxation stops, often at its first step in the second functional, once it is predicted to gain under 4 meV more in the first or 8 meV in the second, and that gain is counted. One that runs out of steps may have up to 50 meV left. The size correction (after Kumagai and Oba) uses a static permittivity of 15.5.", "N₂ is taken as no richer than at 1000 K and 1 bar, and all else is at 0 K.", "Only the nearest neighbours are listed, so longer bonds may be left out."], "caution": "The crystal's structure or ground state is in some doubt; see the notes after the results.", "structure": {"origin_choice": 2, "cell": {"a": 11.229}, "sites": [["Cd", "8a", 0.125, 0.125, 0.125], ["Sc", "16d", 0.5, 0.5, 0.5], ["Se", "32e", 0.2596, 0.2596, 0.2596]], "relaxed_in": "r²SCAN+rVV10", "starting_structure": "a calculated one from the Materials Project"}, "values": {"host_band_gap_eV": 1.36, "stable_charges": [0, -1], "transition_levels": [{"charges": "0/-1", "above_valence_band_eV": 0.04, "below_conduction_band_eV": 1.31, "kind": "shallow acceptor"}], "formation_energy_with_fermi_level_at_valence_band_top_eV": {"+1": 3.23, "0": 2.45, "-1": 2.5}, "formation_energy_with_fermi_level_in_mid_gap_eV": 1.82, "growth_for_these_energies": {"favours_the_defect": "most", "chemical_potentials_from_elements_at_0_K_eV": {"N": -1.03, "Se": -0.98}, "in_equilibrium_with": ["N₂ gas at 1000 K and 1 bar", "solid CdSe from the Materials Project", "solid ScN from the Materials Project"]}}, "ground_state": {"method": "r²SCAN+rVV10", "program": "our DFT code", "energy_above_hull_meV_per_atom": 0, "magnetic_order": "none"}, "notes_on_the_results": {"notes": ["Aligned by the mean electrostatic potential, HSE06's valence-band top lies 0.23 eV below r²SCAN+rVV10's, and its conduction-band bottom 0.27 eV above r²SCAN+rVV10's, whose gap is 0.86 eV with the supercell's settings. Unless it is said below, a deep level stays put while those edges move, so its depth changes by that edge's shift.", "The level (0/−1) is shallow: no deeper state of its hole was found by a search that began in PBEsol, and a hydrogen-like model with a calculated band mass of 0.78 free-electron masses binds it by roughly 0.044 eV. No positive state was found to be stable in the gap (though the crossing (+1/−1) lies only 0.37 eV inside the valence band).", "At a charge of −1, it has 3 Sc at 2.12 Å and 1 Cd at 2.27 Å, where Se had 1 Cd at 2.62 Å and 3 Sc at 2.70 Å, and lies 0.3 Å off the site.", "At a charge of +1 it or the atoms near it can rearrange, but the best such structure that was found misses being stable by 0.78 eV where it comes nearest: it has 1 Se at 1.99 Å and 3 Sc at 2.12 to 2.42 Å, where Se had 1 Cd at 2.62 Å and 3 Sc at 2.70 Å (of which 1 Cd is now 4.69 Å away), and lies 1.4 Å off the site, and one Cd atom has moved 0.8 Å away from the defect's site.", "The remaining notes are on the crystal's structure and ground state.", "At its size, the gap in r²SCAN+rVV10 is typically 20 to 40% too narrow, by our tests, and can be under half the real one."]}, "run_times": {"this_property": ["Our DFT code, r²SCAN single point, 2 runs (14 atoms): 6 s (3×3×3 k-mesh) and 10 s (5×5×5 k-mesh) on 4 vCPUs (AMD EPYC).", "Our DFT code, r²SCAN single point with band energies, 2 runs (14 atoms, 4×4×4 k-mesh): 10 s (bands at 2 k-points) and 20 s (bands at 32 k-points) on 4 vCPUs (AMD EPYC).", "Our DFT code, HSE06 single point (14 atoms, 4×4×4 k-mesh): 33 s on 16 vCPUs (AMD EPYC 9R45).", "Our DFT code, r²SCAN single point with band energies (14 atoms, 4×4×4 k-mesh, bands at 4 k-points): 5 s on 4 vCPUs (AMD EPYC 9R45).", "Our DFT code, r²SCAN DFPT Γ-point phonons, permittivity and Born charges with their ground state (14 atoms, 4×4×4 k-mesh, 6×6×6 k-mesh for the density and further k-points of its own for the field's response): 2.4 min on 4 vCPUs (Intel Xeon 6975P-C).", "pydefect, finite-size charge corrections, 9 runs: 2 s each on 4 vCPUs, summing to 18 s.", "Its runs, timed or not, include those on the perfect crystal, and any on an element, but not those behind its hull of competing phases."]}}